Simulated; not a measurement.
{"formula": "Sr5Ge2N6", "space_group": "C2/c", "property": "point defect", "of": {"defect": "Sb on Ge's site"}, "method": {"name": "r²SCAN supercell at one k-point, searched from several starting structures in PBEsol, corrected for its size, and set against HSE06's band edges", "program": "VASP 6.6.1, with our DFT code for the band edges and the permittivity, and pydefect 0.10.1 for the correction", "known_error": "Twenty donors' levels were 0.15 eV from measured ones on average, but the seven deeper than 0.1 eV were 0.4 off and the worst 1.4; formation energies were 0.5 eV off for Schottky and Frenkel pairs, nearly all in halides, and a like calculation of neutral oxygen vacancies was 0.8 eV off."}, "notes": ["Charges from +1 to −1 were calculated, in a supercell of 78 atoms whose images lie 10.4 Å apart. There, at one mean-value k-point, away from Γ, VASP relaxed twelve defect structures with PBEsol, and then, with r²SCAN, the best at each charge that the defect held. A relaxation stops, often at its first step in the second functional, once it is predicted to gain under 4 meV more in the first or 8 meV in the second, and that gain is counted. One that runs out of steps may have up to 50 meV left. The size correction (after Kumagai and Oba) uses a static permittivity of 17 to 37 by axis.", "The remaining notes are on the crystal's structure and ground state.", "The gap in r²SCAN is typically 20 to 30% too narrow, by our tests."], "caution": "Some of these results are doubtful; see the notes after them.", "structure": {"cell": {"a": 10.381, "b": 6.556, "c": 13.561, "beta": 100.17}, "sites": [["Sr", "4e", 0, 0.1215, 0.25], ["Sr", "8f", 0.0581, 0.2344, 0.9968], ["Sr", "8f", 0.1553, 0.4122, 0.7155], ["Ge", "8f", 0.223, 0.3746, 0.4239], ["N", "8f", 0.0564, 0.4613, 0.373], ["N", "8f", 0.1484, 0.0435, 0.6483], ["N", "8f", 0.2169, 0.0744, 0.4364]], "relaxed_in": "r²SCAN", "starting_structure": "a calculated one from the Materials Project"}, "values": {"host_band_gap_eV": 2.51, "stable_charges": [1, -1], "further_charges_may_be_stable": true, "transition_levels": [{"charges": "+1/-1", "above_valence_band_eV": 2.07, "below_conduction_band_eV": 0.44}], "formation_energy_with_fermi_level_at_valence_band_top_eV": {"+1": 1.79, "-1": 5.94}, "formation_energy_with_fermi_level_in_mid_gap_eV": 3.05, "growth_for_these_energies": {"chemical_potentials_from_elements_at_0_K_eV": {"Sb": -2.63, "Ge": -1.06}, "in_equilibrium_with": ["solid Sr₂GeN₂ from the Materials Project", "solid Sr₃GeN₃ from OQMD", "solid Sr₃SbN from the Materials Project"]}}, "ground_state": {"method": "r²SCAN", "program": "our DFT code", "energy_above_hull_meV_per_atom": 0, "magnetic_order": "none"}, "notes_on_the_results": {"notes": ["Aligned by the mean electrostatic potential, HSE06's valence-band top lies 0.54 eV below r²SCAN's, and its conduction-band bottom 0.09 eV above r²SCAN's, whose gap is 1.87 eV with the supercell's settings. Unless it is said below, a deep level stays put while those edges move, so its depth changes by that edge's shift.", "The level (+1/−1) is where those two charges cross, but the charge 0 may be stable between them, since the search for a trapped electron found only one that has at most a quarter of its orbital on any one atom, and whose depth this method can't give. Such a carrier can still be a small polaron that one atom shares with its neighbours. By r²SCAN or r²SCAN+rVV10, with the self-interaction taken out, most that we examined had over two thirds of their orbital on seven atoms. The charge of −1 may not be stable at all, since the state at a charge of 0 may lie lower.", "At a charge of +1, it has 4 N at 1.95 to 2.07 Å, where Ge had 4 N at 1.84 to 1.98 Å. At a charge of −1, it has 3 N at 2.02 to 2.05 Å, where Ge had 4 N at 1.84 to 1.98 Å (of which 1 N is now 3.54 Å away), and lies 1.0 Å off the site.", "By these energies the crystal can't form from N₂ at 1000 K and 1 bar (−1.03 eV for N), so the growth that needs the least of that gas is taken, whether or not it is the best.", "These further numbers aren't settled. A state at a charge of 0 isn't counted, since a carrier might trap itself more deeply. If it is counted, then by r²SCAN's own states, at +1, 0 and −1, the metastable (+1/0) lies 0.16 eV below the conduction-band bottom. At a charge of 0 the search for a trapped electron found one that is bound by 0.51 eV, but only 22% of it lies on its leading atom. The distortion that traps the electron costs 1.10 eV, so that its light would peak at 0.90 eV.", "Only the nearest neighbours are listed, so longer bonds may be left out. HSE06 often makes so wide a gap too narrow, by a few tenths of an eV or, in the widest, by over 2 eV, so levels may lie further from one edge or both than is given, and one just inside the true gap may be missed. The edges' error also passes into the formation energies of charged states, and of those with a shallow or localised carrier."]}, "run_times": {"this_property": ["Our DFT code, r²SCAN single point (26 atoms, 24 k-points): 23 s on 4 vCPUs (AMD EPYC).", "Our DFT code, HSE06 single point with band energies (26 atoms, 30 k-points, bands at 3 k-points): 4.0 min on 16 vCPUs (AMD EPYC).", "Our DFT code, r²SCAN single point with band energies (26 atoms, 50 k-points, bands at 4 k-points): 26 s on 16 vCPUs (Intel Xeon).", "Our DFT code, r²SCAN DFPT Γ-point phonons, permittivity and Born charges with their ground state (26 atoms, 32 k-points, further k-points of its own for the field's response): 2.4 min on 16 vCPUs (AMD EPYC).", "Our DFT code, r²SCAN DFPT Γ-point phonons with their ground state (26 atoms, 147 k-points): 4.1 min on 16 vCPUs (AMD EPYC).", "pydefect, finite-size charge corrections, 19 runs: 2 to 7 s each on 4 vCPUs, summing to 62 s.", "Its runs, timed or not, include those on the perfect crystal, and any on an element, but not those behind its hull of competing phases."]}}